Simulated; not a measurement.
{"formula": "MnUO4", "space_group": "Imma", "property": "relaxed structure and formation energy", "method": {"name": "r²SCAN+U (U = 1.7 eV on Mn and 1 eV on uranium)", "program": "dft", "known_error": "On oxides and halides of Ce and uranium in our tests, it missed measured formation enthalpies by 0.04 eV per atom on average."}, "notes": ["The values with spin–orbit coupling rest on a further run, with no atom moved and the spins started along c. All the others leave it out.", "The hull is built from a list of measured and predicted phases of these elements, in the same method. Most of those were relaxed by a learned potential and then loosely by DFT, which in a few left the potential's cell as it was.", "The energies of the metals with a U, and of O₂, F₂ and Cl₂, each have a shift that is fitted to measured formation enthalpies.", "A label such as O1 counts that element's sites, in the structure's order.", "The formation energy is relative to Mn's fitted energy, uranium's fitted energy and O₂'s fitted energy.", "Uranium has no stable isotope, so this crystal is radioactive.", "The formation energy isn't corrected for spin–orbit coupling.", "In our tests on oxides of divalent Mn or Ni, the gap in r²SCAN with a U was mostly too narrow, by up to 1.8 eV.", "With spin–orbit coupling a gap in r²SCAN+U is usually too narrow, so it needn't be nearer the real one than the gap without.", "r²SCAN+U can choose the wrong magnetic order, or give one to a crystal that really has none."], "values": {"formation_energy_eV_per_atom": -2.852, "energy_above_hull_meV_per_atom": 17, "band_gap_eV": 0.9, "gap_is_direct": false, "least_direct_gap_eV": 0.97, "density_g_per_cm3": 7.57, "volume_Å3_per_atom": 13.06, "magnetic_order": "ferromagnetic", "kind_of_order_is_decided_in_this_method": true, "net_moment_μB_per_formula_unit": 5.0, "band_gap_with_spin_orbit_eV": 0.74, "dimensions_of_bonding": 3, "is_polar": false, "nearest_neighbours_Å": {"U–O": 1.95, "Mn–O": 2.08}, "neighbours": {"Mn": "6 O (2 at 2.08 and 4 at 2.23 Å) [MnO₆ octahedron, angles 76 to 104°]", "U": "6 O (2 at 1.95, 2 at 2.17 and 2 at 2.18 Å) [UO₆ octahedron, uneven bonds, angles 72 to 116°]", "O1": "1 Mn at 2.08 Å and 2 U at 2.17 and 2.18 Å", "O2": "1 U at 1.95 Å and 2 Mn at 2.23 Å"}, "shortest_distances_of_other_pairs_Å": {"Mn–Mn": 3.5, "U–U": 3.51, "Mn–U": 3.69}, "lowest_mixture_of_other_formulas": [{"formula": "U2O5", "space_group": "C2/c", "share_of_atoms": 0.583, "formation_energy_eV_per_atom": -3.477, "structure_is_by_analogy": true}, {"formula": "Mn2O3", "space_group": "Pbca", "share_of_atoms": 0.417, "formation_energy_eV_per_atom": -2.018, "structure_is_from": "the Materials Project"}], "energy_above_that_mixture_meV_per_atom": 17}, "measured": ["Measured at an unlisted temperature: a = 6.647 Å, b = 6.984 Å and c = 6.750 Å (Journal de Physique et du Radium 27, 726, 1966; COD 1008131). The relaxed volume is the same. In the measured cell, the relaxed fractional coordinates put every atom within 0.03 Å of its measured place.", "The measured magnetic order of its Mn atoms is antiferromagnetic, at low temperature (Bertaut et al., Journal de Physique et le Radium, 1962).", "The measured Néel temperature of its Mn atoms is 12 K (Bertaut et al., Journal de Physique et le Radium, 1962).", "A real order can be non-collinear, or repeat over a longer distance than any of the few arrangements that are calculated.", "Measured: density 7.54 g/cm³ (X-ray density).", "Measured: density 7.38 g/cm³ (directly measured, about 2% below X-ray density).", "Measured: density 7.57 g/cm³ (X-ray density).", "Measured: volume 13.06 Å³/atom (diffraction)."], "structure": {"cell": {"a": 6.649, "b": 7.007, "c": 6.726}, "sites": [["Mn", "4a", 0, 0, 0], ["U", "4e", 0, 0.25, 0.4823], ["O", "8h", 0, 0.0137, 0.6907], ["O", "8i", 0.2063, 0.25, 0.0188]], "relaxed_in": "r²SCAN+U (U = 1.7 eV on Mn and 1 eV on uranium)", "before_relaxation": {"source": "a measured one from the Crystallography Open Database", "space_group": "Imma", "cell": {"a": 6.647, "b": 6.984, "c": 6.75}, "sites": [["Mn", "4a", 0, 0, 0], ["U", "4e", 0, 0.25, 0.48], ["O", "8h", 0, 0.014, 0.695], ["O", "8i", 0.207, 0.25, 0.022]]}}, "notes_on_the_results": {"notes": ["DFT reaches this structure both by itself and after a learned potential has taken the relaxation's first steps. No distortion of lower symmetry was looked for, except any that an order of spins or orbitals brings, so the crystal may be unstable against one.", "Through its 6 O, Mn shares edges with 2 Mn, and corners with 8 U. Through its 6 O, U shares edges with 2 U, and corners with 8 Mn.", "Another structure of this formula, one built by analogy with a form of CrUO₄, in space group Pbcn, lies 36 meV per atom above the crystal.", "The relaxed crystal is itself among the listed phases, one from the Materials Project, and the Materials Project or the COD lists a sample in its space group.", "Occupations of the d and f shells' natural orbitals, out of 1 for each spin, with U = 1.7 eV on Mn and 1 eV on uranium: Mn, majority 0.99 × 3, 0.98, 0.95 and minority 0.10, 0.08, 0.03 × 2, 0.02; U, majority 0.43, 0.28, 0.24, 0.17 × 2, 0.10, 0.02 and minority 0.38, 0.23, 0.18, 0.14, 0.10, 0.09, 0.02.", "The band gap is indirect, from the zone-boundary point k = (0.5, 0, 0.5) to the zone-boundary point k = (0, 1, 0). Both edges of the gap belong to the majority spin. The least direct gap within one spin lies at the zone-boundary point k = (0.5, 0, 0.5). Here k is in the reciprocal axes of the conventional cell."]}, "run_times": {"relaxation_and_ground_state": ["r²SCAN+U single point, 9 runs (spin-polarised): from 17 s (12 atoms, 4×4×4 k-mesh) to 41 s (12 atoms, 256 k-points) on 4 vCPUs (AMD EPYC), summing to 3.9 min.", "r²SCAN+U single point, 5 runs (spin-polarised, light settings): from 11 s (24 atoms, 64 k-points) to 26 s (48 atoms, 32 k-points) on 16 vCPUs (AMD EPYC), summing to 77 s.", "r²SCAN+U relaxation, 6 runs (spin-polarised): from 19 s (12 atoms, 108 k-points, 3 steps) to 3.0 min (48 atoms, 64 k-points, 4 steps) on 16 vCPUs (AMD EPYC), summing to 6.4 min.", "r²SCAN+U single point with band energies, 2 runs (12 atoms, 256 k-points, spin-polarised): 16 s (bands at 35 k-points) and 24 s (bands at 153 k-points) on 16 vCPUs (AMD EPYC).", "r²SCAN+U single point with band energies (12 atoms, 72 k-points, bands at 16 k-points, spin-polarised): 20 s on 4 vCPUs (AMD EPYC).", "r²SCAN+U+SOC single point with band energies, 2 runs (12 atoms, 72 k-points): 46 s (bands at 16 k-points) and 2.1 min (with a search for the band edges over many further k-points) on 16 vCPUs (AMD EPYC).", "Together these used 3.3 vCPU-hours."]}}